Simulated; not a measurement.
{"what": "the Al 2p XPS line, atom by atom", "series": ["the Al 2p line in this stack, by the atom's bonds and depth, with typical atoms of the commonest and the most unlike bondings"], "stack": "Al₂O₃ on Si(001)", "model": "The clean cell has 255 atoms and is 10.9 × 10.9 Å in the plane. It repeats 17 Å of Si and 15 Å of amorphous Al₂O₃, with no vacuum. The cell is a periodic stack of 17 Å of Si(001), at its own r²SCAN lattice in the plane, and 15 Å of amorphous Al₂O₃, of about 3.2 g/cm³. The channel's two faces have 24 Si–O and 4 Si–H bonds, and 2 Si–Si between their own atoms. The film has just enough oxygen to close every shell. The learned potentials NEP89 and PET-MAD melted the film and cooled it over about 110 ps, with restraints that kept the faces' chosen bonds, the layers and a small dipole, and kept it from crystallising. It was chosen from several such quenches for a clean gap and a weak field in the channel, in r²SCAN. r²SCAN made and undid 12 defects in it, to let it settle, and relaxed its atoms and its period. A real interface has many local structures, and this is only one model. The disorder of so small a cell leaves a built-in field of about 0.7 V/nm in the film, in HSE06, which shifts its levels with depth.", "method": "XPS binding energies by ΔSCF in VASP 6.6.1, with plane waves to 420 eV and PAW potentials, in the screened hybrid HSE06, the meta-GGA r²SCAN and the GGA PBEsol, each self-consistent. A binding energy is the total energy with one core electron taken from one atom, less the ground state's, with the atoms held. The valence electrons relax about the hole. The hole is spherical and has no spin, and the other core electrons are frozen, so there are no multiplets, spin–orbit splittings, satellites or widths. The structures were relaxed beforehand in our DFT code's HSE06. The runs have the one k-point (¼, ¼, ¼). The electron leaves the cell, and the hole's periodic images are removed by this study's own solution of Komsa and Pasquarello's model, with the layers' calculated optical permittivities. That leaves a lone hole at its nearest interface, with the thick layer on each side going on for ever, and with any layer of under 8.5 Å between them as it is. No layer has free carriers. The PAW files are Al_GW, H, O and Si_GW. VASP's warning from BRMIX comes once, as a charged cell's run starts from neutral atoms' densities, and is harmless there. Where mixing didn't settle, a run went on by direct minimisation, and any error from FEXCP is that first try's.", "known_errors": "Against measurements, this study's HSE06 values (r²SCAN's at metals) were off on average by 0.32 eV (28.4%) in 55 shifts of atoms at interfaces or defects (with the right sign in 50 of the 51 of 0.3 eV or more), 0.33 eV (12.1%) in 16 shifts between layers (with the right sign in 16 of the 16 of 0.3 eV or more) and 0.42 eV (42% of a typical shift of 1 eV) in 38 lines counted from another element's or from a metal's Fermi level. Our marks are 25% with nine right signs in ten for each of the first two groups, and 0.5 eV for the third. By those, the first misses. Without GeO₂'s values, whose miss led us to change Ge's PAW file, the first group was 0.29 eV (26.6%) off, and the first misses. 49 more measured values have no calculated one. A measured peak's assignment to a bonding is itself often inferred, and some were measured on another shell, as Ga's and Ge's 3d. As a test of the frozen core, HSE06's shifts between gas molecules were set against all-electron ΔSCF in PySCF: Al 2p was, on average over 2 shifts, 0.15 eV (12%) off. In r²SCAN, a cell of twice the area moved six shifts in three clean stacks by up to 0.04 eV (4% of a shift of 1 eV), and a 4 × 4 mesh of k-points by up to 0.01. A shift between two layers includes this model's interface dipole. Its error can only be judged from the band offsets, which have the functional's own error too. In our DFT code's HSE06 its barrier for holes from Si into amorphous Al₂O₃, as a mean over its interfaces, is 0.44 eV (14%) under the median of 4 laboratories' measurements, which span 0.8 eV.", "conventions": "A shift is positive where the binding energy is higher, and counts from a layer's mean line in the clean stack: Al 2p from that of the amorphous Al₂O₃. A mean line is that of the layer's regular inner atoms, with their mean initial state and the mean screening of up to three of them. A shift's initial-state part is that of the core's Kohn–Sham level in the ground state, and its final-state part is the rest, which comes from how the hole is screened. Each binding energy is calculated as a difference from the same line in a gas, and put on an absolute scale by the measured Al 2p at 79.33 eV in Al(C₅H₇O₂)₃ (as given in Schaaf, Lawrence Berkeley Laboratory preprint LBL-4176, 1975, on an old scale that is probably about 0.2 eV low). A shift uses no measured value. The valence edge of Si is its bulk's, at the layer's middle in the clean stack, in each functional's own bands, and a crystal's includes spin–orbit coupling. Its distance from this cell's last filled level is our DFT code's, with r²SCAN's for PBEsol. A measurement from the Fermi level is higher by that level's height over the edge. An IAO charge is an atom's charge in our DFT code's intrinsic atomic orbitals, in HSE06, without the hole. Atoms keep their numbers in the clean stack. A depth counts from the plane that divides two layers, which an interface's own atoms can lie on either side of. Interface 1 is the upper (001) face of Si under Al₂O₃. Interface 2 is the lower (001) face of Si under Al₂O₃.", "mean_lines": [{"line": "Al 2p", "layer": "amorphous Al₂O₃", "inner_atoms": 40, "of_which_a_hole_counts_in_the_mean": 3, "shift_eV": "the zero", "Al 2p binding energy from the valence edge of Si, eV": {"HSE06": 74.8, "r²SCAN": 75.07, "PBEsol": 75.21}, "standard_deviation_of_their_initial_state_shifts_in_PBEsol_eV": 0.45, "slope_of_the_layer's_initial_state_shifts_along_z_in_PBEsol_eV_per_nm": 0.68, "part of the line that is screening by the other layers, in the continuum model, eV": -0.11}], "atoms_with_a_hole": [{"atom": "Al153", "place": "1.9 Å into the amorphous Al₂O₃ from interface 1", "bonds_angstrom": {"O205": 1.785, "O238": 1.809, "O239": 1.864, "O110": 1.867, "O109": 1.974}, "iao_charge": 1.35, "Al 2p shift, eV": {"HSE06": -0.07, "r²SCAN": -0.09, "PBEsol": -0.1}, "parts_of_PBEsol's_shift_eV": {"initial_state": 0.21, "final_state": -0.31}}, {"atom": "Al127", "place": "2.0 Å into the amorphous Al₂O₃ from interface 1", "bonds_angstrom": {"O216": 1.713, "O230": 1.783, "O205": 1.788, "O109": 1.925}, "iao_charge": 1.32, "Al 2p shift, eV": {"HSE06": -0.44, "r²SCAN": -0.47, "PBEsol": -0.47}, "parts_of_PBEsol's_shift_eV": {"initial_state": -0.12, "final_state": -0.35}}, {"atom": "Al175", "place": "3.7 Å into the amorphous Al₂O₃ from interface 1", "bonds_angstrom": {"O234": 1.816, "O171": 1.824, "O225": 1.846, "O235": 1.888, "O156": 2.146, "O251": 2.284}, "iao_charge": 1.31, "Al 2p shift, eV": {"HSE06": 0.15, "r²SCAN": 0.14, "PBEsol": 0.09}, "parts_of_PBEsol's_shift_eV": {"initial_state": 0.31, "final_state": -0.22}}, {"atom": "Al132", "place": "6.2 Å into the amorphous Al₂O₃ from interface 1", "bonds_angstrom": {"O164": 1.846, "O236": 1.848, "O198": 1.904, "O178": 1.978, "O186": 2.042, "O201": 2.097}, "iao_charge": 1.29, "Al 2p shift, eV": {"HSE06": -0.24, "r²SCAN": -0.24, "PBEsol": -0.28}, "parts_of_PBEsol's_shift_eV": {"initial_state": -0.14, "final_state": -0.14}}, {"atom": "Al187", "place": "7.0 Å into the amorphous Al₂O₃ from interface 1", "bonds_angstrom": {"O206": 1.787, "O232": 1.824, "O231": 1.869, "O138": 1.924, "O171": 1.976}, "iao_charge": 1.36, "Al 2p shift, eV": {"HSE06": 0.43, "r²SCAN": 0.41, "PBEsol": 0.4}, "parts_of_PBEsol's_shift_eV": {"initial_state": 0.43, "final_state": -0.03}}, {"atom": "Al254", "place": "7.2 Å into the amorphous Al₂O₃ from interface 2", "bonds_angstrom": {"O201": 1.752, "O129": 1.77, "O188": 1.785, "O131": 1.787}, "iao_charge": 1.36, "Al 2p shift, eV": {"HSE06": -0.1, "r²SCAN": -0.12, "PBEsol": -0.09}, "parts_of_PBEsol's_shift_eV": {"initial_state": -0.08, "final_state": -0.01}}, {"atom": "Al241", "place": "6.9 Å into the amorphous Al₂O₃ from interface 2", "bonds_angstrom": {"O232": 1.725, "O243": 1.735, "O128": 1.741, "O193": 1.779}, "iao_charge": 1.37, "Al 2p shift, eV": {"HSE06": -0.38, "r²SCAN": -0.4, "PBEsol": -0.35}, "parts_of_PBEsol's_shift_eV": {"initial_state": -0.39, "final_state": 0.04}}, {"atom": "Al244", "place": "5.8 Å into the amorphous Al₂O₃ from interface 2", "bonds_angstrom": {"O211": 1.805, "O159": 1.812, "O200": 1.866, "O190": 1.886}, "iao_charge": 1.38, "Al 2p shift, eV": {"HSE06": 0.72, "r²SCAN": 0.67, "PBEsol": 0.59}, "parts_of_PBEsol's_shift_eV": {"initial_state": 0.67, "final_state": -0.08}}, {"atom": "Al136", "place": "3.9 Å into the amorphous Al₂O₃ from interface 2", "bonds_angstrom": {"O209": 1.796, "O222": 1.799, "O246": 1.807, "O184": 1.878, "O195": 1.964}, "iao_charge": 1.35, "Al 2p shift, eV": {"HSE06": -0.21, "r²SCAN": -0.22, "PBEsol": -0.2}, "parts_of_PBEsol's_shift_eV": {"initial_state": -0.13, "final_state": -0.07}}, {"atom": "Al182", "place": "1.9 Å into the amorphous Al₂O₃ from interface 2", "bonds_angstrom": {"O142": 1.789, "O147": 1.814, "O119": 1.897, "O207": 1.942, "O117": 2.039}, "iao_charge": 1.35, "Al 2p shift, eV": {"HSE06": 1.06, "r²SCAN": 1.0, "PBEsol": 0.91}, "parts_of_PBEsol's_shift_eV": {"initial_state": 1.29, "final_state": -0.38}}, {"atom": "Al163", "place": "1.6 Å into the amorphous Al₂O₃ from interface 2", "bonds_angstrom": {"O203": 1.667, "O122": 1.688, "O176": 1.799, "O119": 1.83}, "iao_charge": 1.36, "Al 2p shift, eV": {"HSE06": -0.85, "r²SCAN": -0.88, "PBEsol": -0.82}, "parts_of_PBEsol's_shift_eV": {"initial_state": -0.62, "final_state": -0.2}}], "agreement_of_the_functionals_on_those_shifts": {"margin": 0.1, "all methods": {"on_each_atom's_sign": {"agree": 8, "disagree": 0, "too_close_to_tell": 3}, "on_each_pair's_order": {"agree": 49, "disagree": 0, "too_close_to_tell": 6}}, "r²SCAN against HSE06": {"on_each_atom's_sign": {"agree": 9, "disagree": 0, "too_close_to_tell": 2}, "on_each_pair's_order": {"agree": 51, "disagree": 0, "too_close_to_tell": 4}, "mean_difference": -0.0245, "mean_absolute_difference_as_percent_of_the_mean_size": 5.8, "mean_absolute_difference_in_changes_between_atoms_as_percent_of_their_mean_size": 3.1}, "PBEsol against HSE06": {"on_each_atom's_sign": {"agree": 8, "disagree": 0, "too_close_to_tell": 3}, "on_each_pair's_order": {"agree": 50, "disagree": 0, "too_close_to_tell": 5}, "mean_difference": -0.0355, "mean_absolute_difference_as_percent_of_the_mean_size": 11.8, "mean_absolute_difference_in_changes_between_atoms_as_percent_of_their_mean_size": 10.5}}, "PBEsol's initial-state shifts of all the Al atoms, with no hole": [{"layer": "amorphous Al₂O₃", "bonded_to": "four O", "atoms": 27, "mean_eV": -0.12, "range_eV": [-0.88, 0.83]}, {"layer": "amorphous Al₂O₃", "bonded_to": "five O", "atoms": 23, "mean_eV": 0.09, "range_eV": [-0.55, 1.29]}, {"layer": "amorphous Al₂O₃", "bonded_to": "six O", "atoms": 4, "mean_eV": -0.06, "range_eV": [-0.42, 0.31]}], "median minutes for one hole on 32 CPUs, with each functional starting from the last one's orbitals": {"PBEsol": 3.7, "r²SCAN": 4.9, "HSE06": 24.4}, "run_times": ["single points of the ground state in VASP, in PBEsol, then r²SCAN, then HSE06 (255 atoms): 1,375 s on 32 vCPUs (Intel Xeon).", "single points with a core hole in VASP, in PBEsol, then r²SCAN, then HSE06, 11 runs (255 atoms): 1,416 to 3,000 s each on 32 vCPUs (AMD EPYC, Intel Xeon)."]}